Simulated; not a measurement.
{"material": "amorphous SiO₂/largely crystalline HfO₂ with an oxide layer of 75% Tl and 25% Lu", "family": "dipole layers between amorphous silica and largely crystalline hafnia", "design": {"dopant": "Tl", "codopant": "Lu", "share": 25}, "added_cations_1e14_per_cm2": {"Lu": 1.81, "Tl": 5.44}, "method": "Learned potentials made this structure. NEP89 quenched the two films, and PET-MAD relaxed them, and then, with every mass set to 25 u, melted the middle of the stack at 5000 K, held it at 3200 K for 4.5 ps, cooled it to 1400 K in 9 ps and then to 100 K, and relaxed it. r²SCAN at 500 eV (PAW, Γ point, dipole correction) then relaxed it for up to 12 steps, towards 0.12 eV/Å. Atoms tagged 0 stayed where the potentials put them, and those tagged 2 moved as one body. The undoped stacks' and crystalline oxides' values were calculated beforehand in the DFT code, with the same PAW files. A threshold shift is the vacuum step of a blank, which is the same stack with a layer of HfO₂, less this stack's.", "check_against_measurements": "This method missed its check: for six elements, differences between mean shifts were 0.32 V off, where 0.25 was allowed and predicting no change gives 0.44. That supports a large change's direction, and not its size. The other quantities are unchecked. No measured shift was compared for Lu. No measured shift was compared for Tl.", "limits": "There is no silicon channel, gate metal or fixed charge, and the layer was put at the interface by hand. The potentials have no explicit long-range electrostatics. PET-MAD's energies favour large dipoles more than r²SCAN's do, so it probably exaggerates differences between layers. The slab's free faces can set its gap. The melt's height is fixed by an assumed volume for each oxide, which the added thickness mostly repeats.", "note": "This is one small glass. Its step scatters from glass to glass by 0.6 to 1.2 V, depending on the layer, so only the mean of many is a prediction. A state's shares are as the DFT code divides it among the atoms, and another division would give other shares.", "zero_of_the_shifts": "The blank only adds HfO₂ to HfO₂, which should shift nothing, yet its vacuum step lies 0.26 ± 0.05 V from that of the stack with no layer, for an unknown cause. So the zero of these shifts is unsure by about that much, and those from the blank were mostly more negative than the measured ones.", "threshold_shift_of_all_cells_V": {"mean": -0.872, "standard_error": 0.071, "cells": 125, "mean_from_the_stack_with_no_layer": -0.607}, "r2SCAN": {"vacuum_step_hafnia_less_silica_eV": -0.214, "slab_gap_eV": 3.084, "highest_filled_state_shares": {"O": 0.71, "Si": 0.0, "Hf": 0.03, "Tl": 0.24, "Lu": 0.02}, "lowest_empty_state_shares": {"O": 0.33, "Si": 0.01, "Hf": 0.06, "Tl": 0.59, "Lu": 0.01}, "threshold_shift_V": -0.957, "largest_force_left_eV_per_angstrom": 0.059, "dopants": {"Lu": {"effective_coordination_number": 5.68, "oxygen_bond_angstrom": 2.218, "share_of_its_oxygens_on_Si": 0.25, "share_of_its_oxygens_on_Hf": 0.75}, "Tl": {"effective_coordination_number": 2.5, "oxygen_bond_angstrom": 2.501, "share_of_its_oxygens_on_Si": 0.31, "share_of_its_oxygens_on_Hf": 0.77}}, "Si_O_Si_bridges": 46, "oxygens_on_one_Si": 4, "O_O_bonds": 0}, "structure_from_the_learned_potentials": {"cell_angstrom": [10.5, 10.5, 29.0], "elements": "O O O O O Si Si O O O O O O O Si O O Si O O O Si Si Si Si O O Si O O O Si O Si O O O O O O O Si O O O Si O Si O O Si Si O O Si O Si O O Si Si O O O Si O Si O O Si O Si Hf Hf Hf Hf Hf O O O O Hf O O Hf O Hf Hf Hf O O O O Hf O Hf O O O O O O O O O O O O O O O Hf Hf O Hf O Hf O O O Hf O Hf O O O O Hf O Hf O Hf Hf Hf O O O O O O O O O Hf O O O Tl O O Lu Tl O Tl Tl Tl Lu Tl", "tags": "11101111001111100001111010001011000001101101100001000001001011000110000121212121212221212211122211122221221121121221221211112211111121221221221111111111111111", "positions_angstrom": [[10.324, 6.951, 12.866], [1.932, 7.338, 10.224], [2.119, 5.72, 12.4], [6.349, 4.383, 5.74], [6.853, 9.038, 9.229], [2.651, 6.084, 10.92], [0.583, 5.563, 13.084], [4.186, 6.604, 10.997], [3.03, 7.819, 6.092], [0.044, 4.913, 8.47], [10.28, 0.419, 9.82], [7.86, 3.435, 12.141], [8.176, 10.114, 11.469], [6.076, 5.109, 11.586], [2.175, 10.029, 12.139], [4.617, 9.996, 6.26], [5.6, 1.878, 5.746], [1.66, 4.864, 8.527], [2.139, 3.711, 7.494], [2.346, 4.764, 9.992], [6.441, 7.917, 11.512], [6.407, 3.514, 11.47], [2.406, 8.668, 9.386], [7.954, 4.515, 6.004], [5.795, 6.529, 10.853], [3.749, 8.804, 8.441], [10.024, 2.492, 7.426], [2.183, 3.877, 5.873], [6.428, 3.025, 9.917], [4.959, 3.397, 7.819], [0.484, 10.102, 12.204], [9.364, 3.242, 11.561], [3.728, 3.622, 5.443], [8.817, 10.15, 6.14], [9.662, 0.844, 5.408], [1.021, 2.878, 5.278], [1.15, 9.013, 8.439], [5.363, 2.469, 12.21], [6.316, 6.489, 9.313], [2.187, 6.271, 7.931], [10.387, 4.289, 12.267], [4.553, 1.217, 11.466], [5.723, 0.973, 8.219], [9.558, 8.492, 9.912], [2.621, 9.702, 10.614], [6.803, 7.678, 8.291], [1.872, 5.429, 5.465], [10.202, 9.527, 8.923], [5.679, 7.827, 7.122], [9.108, 10.117, 14.569], [5.149, 3.364, 6.192], [10.038, 2.383, 5.798], [9.385, 9.998, 7.641], [8.171, 4.303, 7.619], [5.798, 0.552, 6.637], [4.129, 1.853, 10.018], [9.48, 3.697, 8.368], [8.848, 3.365, 5.258], [9.719, 1.736, 11.989], [4.233, 8.568, 6.927], [6.82, 9.408, 10.818], [9.294, 3.288, 9.925], [7.244, 10.468, 6.257], [8.555, 5.945, 5.488], [9.135, 7.288, 6.207], [3.234, 0.814, 12.352], [5.293, 2.328, 8.978], [8.223, 7.359, 7.566], [0.26, 7.228, 6.384], [1.817, 6.752, 6.42], [8.934, 8.699, 5.405], [9.728, 0.263, 11.325], [1.019, 1.243, 23.306], [2.401, 3.657, 18.767], [3.613, 2.994, 22.221], [2.837, 8.25, 19.324], [8.862, 6.494, 22.198], [9.838, 7.316, 15.733], [2.497, 4.742, 21.925], [4.687, 0.736, 17.526], [7.742, 4.744, 21.913], [4.75, 6.442, 17.174], [4.984, 2.998, 23.694], [7.426, 9.988, 23.731], [6.278, 1.242, 23.317], [3.522, 6.565, 20.049], [3.614, 6.495, 22.218], [9.359, 4.688, 19.367], [8.86, 9.993, 22.197], [2.17, 2.991, 23.742], [8.817, 2.767, 20.052], [1.124, 7.326, 18.445], [7.544, 0.626, 17.258], [6.279, 4.743, 23.314], [10.228, 2.993, 23.673], [1.023, 4.741, 23.308], [7.384, 4.881, 18.993], [9.095, 10.158, 20.116], [4.024, 8.348, 17.742], [5.023, 1.25, 21.736], [5.024, 8.244, 21.734], [7.427, 6.494, 23.729], [2.169, 6.494, 23.735], [9.589, 5.459, 17.525], [7.743, 8.243, 21.91], [10.27, 1.247, 21.716], [2.318, 1.656, 18.687], [7.367, 8.724, 16.055], [10.271, 8.247, 21.718], [6.272, 6.017, 15.964], [0.66, 3.474, 19.563], [6.28, 8.241, 23.313], [10.111, 8.317, 19.551], [7.427, 2.995, 23.731], [1.022, 8.244, 23.305], [3.903, 3.065, 20.123], [3.612, 9.997, 22.217], [4.983, 9.997, 23.689], [9.261, 6.541, 20.118], [2.168, 9.994, 23.738], [4.571, 1.111, 19.463], [0.662, 9.64, 16.127], [7.876, 1.112, 19.205], [9.876, 0.988, 18.065], [10.229, 6.495, 23.672], [4.983, 6.495, 23.694], [6.305, 10.415, 19.553], [7.912, 6.931, 16.819], [3.671, 9.951, 20.119], [0.854, 6.184, 16.579], [6.368, 7.335, 18.129], [5.671, 4.337, 19.712], [8.86, 2.994, 22.198], [0.521, 1.135, 19.631], [2.495, 1.246, 21.923], [10.271, 4.742, 21.72], [4.448, 4.687, 18.151], [2.498, 8.247, 21.925], [5.021, 4.748, 21.735], [6.231, 2.481, 19.274], [10.227, 9.999, 23.671], [7.742, 1.243, 21.92], [1.152, 9.688, 19.62], [9.233, 9.964, 16.579], [2.976, 6.501, 16.094], [0.868, 5.245, 14.64], [8.919, 8.491, 17.999], [3.034, 4.11, 14.946], [2.322, 9.033, 13.387], [5.601, 10.454, 11.223], [0.161, 8.715, 14.164], [6.864, 10.297, 14.163], [1.702, 4.368, 17.102], [4.179, 7.584, 13.991], [2.403, 0.739, 16.073], [6.046, 2.518, 16.336], [6.006, 9.444, 17.691], [9.115, 6.45, 10.658]]}, "structure_after_r2SCAN": {"cell_angstrom": [10.5, 10.5, 29.0], "elements": "O O O O O Si Si O O O O O O O Si O O Si O O O Si Si Si Si O O Si O O O Si O Si O O O O O O O Si O O O Si O Si O O Si Si O O Si O Si O O Si Si O O O Si O Si O O Si O Si Hf Hf Hf Hf Hf O O O O Hf O O Hf O Hf Hf Hf O O O O Hf O Hf O O O O O O O O O O O O O O O Hf Hf O Hf O Hf O O O Hf O Hf O O O O Hf O Hf O Hf Hf Hf O O O O O O O O O Hf O O O Tl O O Lu Tl O Tl Tl Tl Lu Tl", "tags": "11101111001111100001111010001011000001101101100001000001001011000110000121212121212221212211122211122221221121121221221211112211111121221221221111111111111111", "positions_angstrom": [[10.437, 6.746, 12.839], [1.964, 7.337, 10.243], [2.238, 5.627, 12.374], [6.349, 4.383, 5.74], [6.865, 9.03, 9.23], [2.707, 6.069, 10.902], [0.72, 5.368, 13.043], [4.232, 6.598, 10.938], [3.03, 7.819, 6.092], [0.044, 4.913, 8.47], [10.285, 0.396, 9.834], [7.919, 3.426, 12.116], [8.216, 10.048, 11.474], [6.113, 5.092, 11.576], [2.25, 9.984, 12.115], [4.617, 9.996, 6.26], [5.6, 1.878, 5.746], [1.66, 4.864, 8.527], [2.139, 3.711, 7.494], [2.375, 4.762, 9.967], [6.482, 7.888, 11.504], [6.454, 3.499, 11.468], [2.409, 8.665, 9.382], [7.954, 4.515, 6.004], [5.834, 6.507, 10.839], [3.749, 8.804, 8.441], [10.024, 2.492, 7.426], [2.183, 3.877, 5.873], [6.454, 3.017, 9.908], [4.959, 3.397, 7.819], [0.56, 10.043, 12.197], [9.407, 3.156, 11.534], [3.728, 3.622, 5.443], [8.817, 10.15, 6.14], [9.662, 0.844, 5.408], [1.021, 2.878, 5.278], [1.15, 9.013, 8.439], [5.418, 2.452, 12.21], [6.349, 6.473, 9.297], [2.187, 6.271, 7.931], [10.509, 4.155, 12.169], [4.601, 1.204, 11.473], [5.723, 0.973, 8.219], [9.585, 8.47, 9.911], [2.65, 9.726, 10.57], [6.803, 7.678, 8.291], [1.872, 5.429, 5.465], [10.202, 9.527, 8.923], [5.679, 7.827, 7.122], [9.28, 9.792, 14.542], [5.149, 3.364, 6.192], [10.038, 2.383, 5.798], [9.385, 9.998, 7.641], [8.171, 4.303, 7.619], [5.798, 0.552, 6.637], [4.151, 1.858, 10.037], [9.48, 3.697, 8.368], [8.848, 3.365, 5.258], [9.726, 1.658, 12.005], [4.233, 8.568, 6.927], [6.844, 9.386, 10.825], [9.311, 3.222, 9.901], [7.244, 10.468, 6.257], [8.555, 5.945, 5.488], [9.135, 7.288, 6.207], [3.288, 0.778, 12.357], [5.301, 2.33, 8.985], [8.223, 7.359, 7.566], [0.26, 7.228, 6.384], [1.817, 6.752, 6.42], [8.934, 8.699, 5.405], [9.77, 0.186, 11.35], [1.362, 0.816, 23.214], [2.71, 3.232, 18.629], [3.957, 2.566, 22.129], [3.141, 7.829, 19.252], [9.205, 6.066, 22.106], [10.109, 7.018, 15.683], [2.84, 4.315, 21.833], [4.992, 0.27, 17.462], [8.085, 4.317, 21.821], [5.04, 6.013, 17.064], [5.328, 2.57, 23.602], [7.77, 9.56, 23.639], [6.622, 0.814, 23.225], [3.844, 6.127, 19.94], [3.958, 6.068, 22.126], [9.677, 4.274, 19.279], [9.203, 9.566, 22.105], [2.514, 2.564, 23.65], [9.168, 2.332, 19.963], [1.418, 6.936, 18.351], [7.81, 0.203, 17.211], [6.622, 4.316, 23.222], [10.572, 2.566, 23.581], [1.366, 4.313, 23.216], [7.705, 4.405, 18.914], [9.419, 9.751, 20.026], [4.322, 7.912, 17.664], [5.367, 0.822, 21.644], [5.367, 7.816, 21.642], [7.771, 6.066, 23.637], [2.513, 6.066, 23.642], [9.876, 5.071, 17.43], [8.086, 7.815, 21.818], [10.614, 0.819, 21.624], [2.607, 1.232, 18.573], [7.607, 8.305, 16.01], [10.615, 7.82, 21.626], [6.555, 5.631, 15.844], [0.978, 3.078, 19.436], [6.624, 7.813, 23.221], [10.405, 7.91, 19.471], [7.77, 2.567, 23.639], [1.366, 7.817, 23.213], [4.2, 2.658, 20.015], [3.955, 9.569, 22.125], [5.326, 9.569, 23.597], [9.58, 6.12, 20.022], [2.512, 9.566, 23.646], [4.871, 0.696, 19.384], [0.927, 9.334, 16.039], [8.168, 0.711, 19.152], [10.158, 0.586, 17.977], [10.573, 6.067, 23.58], [5.326, 6.068, 23.602], [6.615, 10.008, 19.521], [8.194, 6.506, 16.728], [3.989, 9.522, 20.021], [1.112, 5.824, 16.508], [6.655, 6.835, 18.073], [5.96, 3.937, 19.606], [9.203, 2.567, 22.106], [0.812, 0.724, 19.54], [2.839, 0.818, 21.831], [10.614, 4.314, 21.628], [4.752, 4.247, 18.011], [2.841, 7.82, 21.832], [5.365, 4.321, 21.643], [6.528, 2.071, 19.184], [10.57, 9.572, 23.579], [8.086, 0.815, 21.827], [1.456, 9.281, 19.535], [9.491, 9.575, 16.549], [3.243, 6.127, 15.98], [1.031, 4.944, 14.558], [9.163, 8.085, 17.953], [3.259, 3.798, 14.772], [2.45, 8.896, 13.271], [5.639, 10.443, 11.205], [0.37, 8.48, 14.105], [7.02, 9.904, 14.232], [1.992, 4.0, 16.992], [4.289, 7.455, 14.071], [2.687, 0.411, 16.004], [6.322, 2.09, 16.307], [6.312, 8.978, 17.7], [9.159, 6.413, 10.682]]}, "run_times": ["melt and quench of 2 cells with the learned potential PET-MAD, 64 runs (158 atoms): 1,978 to 5,809 s each on 4 vCPUs (AMD EPYC, Intel Xeon).", "r²SCAN relaxation, 126 runs (158 atoms): 113 to 1,008 s each on 16 vCPUs (AMD EPYC, Intel Xeon).", "HSE06 single point, 3 runs (158 atoms): 393 to 486 s each on 16 vCPUs (AMD EPYC)."]}